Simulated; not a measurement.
{"what": "Modifying a surface, as before an etch: OH replaced by F, on hydroxylated monoclinic HfO₂(001), with 7.6 bridging OH per nm²", "coverage": "6 exchanges in the cell, which is 5.7 per nm², or 3/2 for each (1×1) cell of the unreconstructed face", "series": "The coverage changes, through 1, 2, 4, 6 and 8 in the cell.", "method": "Plane-wave PAW DFT in our DFT code, with a smooth cutoff centred on 570 eV, a Γ-centred 2×2 mesh, a dipole correction, and Gaussian smearing of 0.02 eV, extrapolated to zero. Slabs and gases were relaxed in r²SCAN+rVV10. RPBE, rev-vdW-DF2 and HSE06 are single points on the r²SCAN+rVV10 structures and lattice, and of those only rev-vdW-DF2 has dispersion. The cell keeps the untreated lattice, so a modified layer can be strained. Energies have no zero-point, thermal or spin–orbit terms, and none is a barrier. Each slab's energy had a search for lower electronic states, spin-polarised ones included (a lighter one in HSE06). Each gas is the lowest of a few shapes, in each functional's own lowest spin, which needn't be the measured ground state.", "starting_surface": "Hf₃₂H₁₆O₇₂, over 105.5 Å². The slab was cut from the bulk crystal, with 4 trilayers, of which the lowest is held. Water was split on it, at places that were sought with the learned potential PET-MAD and ranked in r²SCAN+rVV10. Its back has the same ending, which is held too.", "search": "Basin hopping with short anneals, on the learned potentials PET-MAD-XS and PET-MAD-S (1.6), which have no spin, tried 9,332 structures, with the added atoms on the surface, in its bonds and beneath it. The lowest structures on like materials and with other added elements were also tried here, first on a learned potential. The surface's own atoms could move, but none was added or lost beyond the exchange, which fixes only the net composition. A structure didn't count if a molecule had come off (but for a hydride that hydrogen bonds hold), if two like added atoms had bonded, if one lay among the held atoms, or if it stood over 6 Å above the starting top. DFT calculated 16 of them and relaxed 16, with PET-MAD-S choosing the optimiser's steps. The lowest in this cell needn't be the real surface's form, nor one that it can reach.", "known_errors": "This surface's values haven't been checked against measurements. On elemental metals, r²SCAN+rVV10 overbound 14 measured adatoms by a mean 12% of their bonds (0.41 eV), and RPBE erred by 5%. Against nine measured enthalpies of reactions among main-group gases, the bare electronic energies were off by a mean 2% (0.16 eV) in r²SCAN+rVV10, 8% in RPBE, 5% in rev-vdW-DF2 and 2% in HSE06. Against four of tungsten's fluorides, which also lack spin–orbit coupling, r²SCAN+rVV10 overbound by a mean 7% (0.9 eV). Removal energies haven't been checked against measurements, and aren't etch rates. They can jump by several eV between coverages, with how well the hole heals. Of about 1,600 whose remaining atoms another calculation also reached, a fifth were over 10% lower with the rest in its lowest known form. RPBE's removal energies can be far below the others'. In one test each on Si, TiN and HfO₂, relaxing the slabs in RPBE at its own volume raised them by 1, 5 and 19% (up to 0.65 eV), which closed under a fifth of that difference. A second search, twice as hard and from another seed, ended over 0.05 eV a cell above or below the first in 3 of 78 plain overlayers, and in 33 of 76 rebuilt layers. Those 33 differed by a median 3% of the mean reaction energy (0.04 eV), and four by over 10%. On the same structures and one k-point, VASP differed from our DFT code by a mean 0.7% in both 173 reaction energies (0.01 eV) and 100 removal energies (0.03 eV).", "lowest_structure_in_r²SCAN+rVV10": "The added atoms lie on the surface, and break none of its back bonds.", "reaction_energies_eV (negative is downhill)": [{"reaction": "OH(surface) + HF(g) → F(surface) + H₂O(g)", "mean_from_the_starting_surface": {"r²SCAN+rVV10": -0.38, "RPBE": -0.5, "rev-vdW-DF2": -0.35, "HSE06": -0.41}, "methods_on_its_sign": "they agree", "mean_from_4_to_6_in_the_cell": {"r²SCAN+rVV10": -0.24, "RPBE": -0.39, "rev-vdW-DF2": -0.21, "HSE06": -0.3}}, {"reaction": "OH(surface) + 1/2 F₂(g) → F(surface) + 1/2 O₂(g) + 1/2 H₂(g)", "mean_from_the_starting_surface": {"r²SCAN+rVV10": -0.71, "RPBE": -0.84, "rev-vdW-DF2": -0.64, "HSE06": -0.7}, "methods_on_its_sign": "they agree"}], "taking_off_an_atom": {"about": "The energy to take one atom of the surface into the gas, alone or with ligands from within 5 Å. PET-MAD-S ranked up to 12 unlike atoms that have enough within that reach, mostly with only their own and the nearest others, and DFT relaxed what the easiest of those left behind. That had no further search, so each value is an upper bound on its reaction's energy in this cell. A lone atom was taken from a modified site. Bonds and moves are net changes, since a like atom can drop into the hole. Only these products were tried.", "from_this_surface": [{"leaves_as": "HfF₄(g)", "its_unpaired_electrons_in_r²SCAN+rVV10": 0, "energy_eV": {"r²SCAN+rVV10": 6.4, "RPBE": 3.07, "rev-vdW-DF2": 5.3, "HSE06": 4.97}, "methods_on_the_sign": "they agree", "bonds_cut": {"Hf–O": 4, "Hf–F": 6}, "net_bonds_gained_by_the_rest": {"Hf–O": 1}, "its_ligands": "It had 2 of its 4 ligands, and took 2 from other atoms.", "atoms_tried": 4, "largest_move_of_the_rest_Å": 4.25}]}, "the_modified_layer": {"about": "All in r²SCAN+rVV10, as means over each group. For the surface's own atoms, two numbers are the values before and after the modification. Bonds are judged by distance. A back bond joins two of the starting surface's atoms, other than H and terminal groups, and counts as broken once it's 25% longer or another atom has gone into it. ICOHP (more negative for a stronger covalent bond, and not a bond energy) and the bond order ICOBI come from our DFT code's own, still provisional projection, and compare only between bonds of the same elements. Bader's charges are left out where their basins are in doubt. Löwdin's depend on the projection, and show only trends.", "added_atoms": [{"atoms": "6 F, bonded to 2 Hf", "height_over_those_Å": 1.03, "Bader_charge_e": -0.77, "Löwdin_charge_e": -0.45, "F–Hf": {"length_Å": 2.124, "range_Å": [2.09, 2.16], "ICOHP_eV": -3.99, "ICOBI": 0.4}}], "lowest_and_highest_added_atom_over_the_starting_top_Å": [-1.22, -0.53], "mean_distance_to_the_nearest_like_added_atom_Å": {"F": 2.58}, "the_surface's_atoms": [{"atoms": "4 Hf, bonded to 1 F of the added atoms", "rise_Å": 0.01, "Bader_charge_e": [2.7, 2.73], "change_of_Löwdin_charge_e": 0.05, "back_bonds_an_atom": {"before": 6.5, "kept": 5.5, "lost_in_the_exchange": 1.0}, "kept_back_bonds": {"to": "O", "length_Å": [2.123, 2.121], "ICOHP_eV": [-4.76, -4.78], "ICOBI": [0.584, 0.59]}}, {"atoms": "4 Hf, bonded to 2 F of the added atoms", "rise_Å": 0.0, "Bader_charge_e": [2.7, 2.74], "change_of_Löwdin_charge_e": 0.07, "back_bonds_an_atom": {"before": 6.5, "kept": 4.5, "lost_in_the_exchange": 2.0}, "kept_back_bonds": {"to": "O", "length_Å": [2.114, 2.1], "ICOHP_eV": [-4.85, -5.0], "ICOBI": [0.598, 0.624]}}], "broken_back_bonds_in_the_cell": 0}, "levels_eV": {"about": "The edges are the highest filled and lowest empty levels on the mesh, from the vacuum over the top face. The whole slab's are often states of its untreated back. They are a thin slab's, which may be surface states, and aren't the bulk's ionisation energy or electron affinity.", "edges": {"r²SCAN+rVV10": {"before": {"whole_slab": [-7.09, -2.26]}, "after": {"whole_slab": [-7.95, -3.14]}}, "HSE06": {"before": {"whole_slab": [-7.82, -1.85]}, "after": {"whole_slab": [-8.71, -2.75]}}}, "rise_of_the_vacuum_level_over_the_held_atoms'_potential": {"r²SCAN+rVV10": 0.9, "RPBE": 0.86, "rev-vdW-DF2": 0.87, "HSE06": 0.92}}, "other_structures": {"others_that_r²SCAN+rVV10_relaxed_to_within_0.01_to_0.2_eV_a_cell": 6, "some_with_other_sites_or_bonds (which needn't be the next lowest)": [{"r²SCAN+rVV10_energy_above_this_one_eV_a_cell": 0.52, "added_atoms": "6 F bonded to 2 Hf. Broken bonds of the surface's own: 1."}]}, "structure": {"about": "Relaxed in r²SCAN+rVV10, in Cartesian Å, and without its 72 deepest atoms.", "cell": [[10.179, 0.0, 0.0], [0.0, 10.368, 0.0], [0.0, 0.0, 31.0]], "added": ["F 2.88 9.07 12.94", "F 2.88 3.89 12.94", "F 7.85 9.14 12.93", "F 7.85 3.96 12.93", "F 5.43 4.26 12.25", "F 5.43 9.44 12.25"], "others": ["H 1.04 4.97 12.85", "H 1.04 10.15 12.85", "O 7.57 1.40 12.72", "O 7.57 6.59 12.72", "O 2.38 1.31 12.70", "O 2.38 6.50 12.70", "O 0.43 4.37 12.38", "O 0.43 9.56 12.38", "Hf 8.81 0.25 11.81", "Hf 8.81 5.43 11.81", "Hf 3.72 0.25 11.79", "Hf 3.72 5.44 11.79", "Hf 1.65 7.96 11.55", "Hf 1.65 2.77 11.55", "Hf 6.77 2.75 11.55", "Hf 6.77 7.94 11.55", "O 5.04 1.69 11.23", "O 5.04 6.87 11.23", "O 10.11 1.73 11.22", "O 10.11 6.91 11.22", "O 8.26 9.12 10.46", "O 8.26 3.93 10.46", "O 3.16 3.94 10.46", "O 3.16 9.12 10.46", "O 7.79 1.28 10.18", "O 7.79 6.46 10.18", "O 2.72 1.28 10.17", "O 2.72 6.46 10.17", "O 5.94 3.53 9.64", "O 5.94 8.71 9.64", "O 0.85 3.52 9.63", "O 0.85 8.70 9.63", "Hf 9.38 2.40 9.27", "Hf 9.38 7.58 9.27", "Hf 4.29 2.40 9.27", "Hf 4.29 7.59 9.27"]}, "second_code": {"method": "r²SCAN+rVV10 single points on the same structures, in our DFT code and in VASP (600 eV), in eV. Both use one k-point, so they compare the codes and aren't converged values.", "OH(surface) + HF(g) → F(surface) + H₂O(g)": {"our DFT code": -0.38, "VASP": -0.38}, "taking off HfF₄(g)": {"our DFT code": 6.38, "VASP": 6.53}}, "run_times": ["r²SCAN+rVV10 relaxation of the starting surface in our DFT code, with other functionals' single points (120 atoms): 681 s on 16 vCPUs (AMD EPYC).", "r²SCAN+rVV10 relaxations of a gas in our DFT code, with other functionals' single points, 6 runs (2 to 5 atoms): 29 to 1,851 s each on 8 vCPUs (AMD EPYC).", "relaxations with the treatment undone, on the learned potential PET-MAD-S (1.6): 417 s on 16 vCPUs (AMD EPYC).", "HSE06 single points in our DFT code, from r²SCAN+rVV10's states, 2 runs (114 to 120 atoms): 62 to 84 s each on one H200.", "basin hopping on the learned potentials PET-MAD-XS and PET-MAD-S (1.6), 2 runs (114 atoms): 1,711 to 1,754 s each on 16 vCPUs (AMD EPYC, Intel Xeon).", "r²SCAN+rVV10 relaxations of a coverage's candidates in our DFT code, with other functionals' single points (114 atoms): 4,220 s on 16 vCPUs (Intel Xeon).", "relaxations with a learned potential, and not DFT, 2 runs (114 atoms): 2 to 3 s each on one shared H100.", "r²SCAN+rVV10 relaxations of the surfaces that products leave behind, in our DFT code, with other functionals' single points (109 atoms): 966 s on 16 vCPUs (Intel Xeon).", "single point with r²SCAN+rVV10 in our DFT code, 3 runs (109 to 120 atoms): 83 to 214 s each on 16 vCPUs (AMD EPYC, Intel Xeon)."]}